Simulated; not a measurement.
{"formula": "Cs2KMnF6", "space_group": "Fm-3m", "property": "the elastic constants, and the bulk, shear and Young's moduli", "method": {"name": "small strains, starting from the crystal as relaxed in vdW-DF3-opt2", "program": "VASP 6.6.1", "run_in": "vdW-DF3-opt2", "as_run": ["VASP strained the relaxed crystal, in vdW-DF3-opt2."], "in_general": "The cell is strained slightly along each independent direction, its atoms are relaxed, and the elastic constants are read from the stresses, in the ground state's own method and magnetic order. The moduli are Hill's means for a dense polycrystal at 0 K. They say how a perfect crystal gives at first, and nothing of when it yields or breaks. Our DFT code, VASP or ABINIT gives the forces and stresses, and our own scripts fit the constants to them. Outside our DFT code they also relax the atoms, and they correct VASP's stress for its cutoff."}, "notes": ["VASP strained the relaxed crystal, in vdW-DF3-opt2."], "caution": "Some of these results are doubtful; see the notes after them.", "values": {"bulk_modulus_in_GPa": null, "shear_modulus_in_GPa": null, "Young's_modulus_in_GPa": null}, "structure": {"cell": {"a": 9.004}, "sites": [["Cs", "8c", 0.25, 0.25, 0.25], ["K", "4a", 0, 0, 0], ["Mn", "4b", 0.5, 0.5, 0.5], ["F", "24e", 0.2833, 0, 0]], "relaxed_in": "vdW-DF3-opt2", "starting_structure": "a calculated one from the Materials Project"}, "notes_on_the_results": {"notes": ["Stiffness: no reliable result. A strained cell lies 1.5 meV per atom lower than it would if its stress were linear in the strain, so the stresses give no reliable elastic constants. That can happen where a strain lets an open shell's orbitals or spins settle into another state, or where the crystal is near an instability.", "A linear fit to the stresses all the same gives, in GPa, C₁₁ = −10.5, C₁₂ = 64.4, C₄₄ = 15.7 (atoms relaxed under strains of about 1%, averaged over magnetic domains). By those the crystal would be mechanically unstable. These numbers may be far off, and don't count as results."]}, "run_times": {"this_calculation": ["The learned potential PET-OMat, finite-difference Hessian to precondition DFT's relaxation, 5 runs (10 atoms): 9 to 10 s each on 4 vCPUs (AMD EPYC), summing to 49 s.", "VASP, vdW-DF3-opt2 relaxation in a fixed cell for the elastic constants, 5 runs (10 atoms, 9×9×9 k-mesh, spin-polarised): from 7.5 min (1 step) to 2.9 h (11 steps) on 16 vCPUs (AMD EPYC), summing to 5.9 h.", "VASP, vdW-DF3-opt2 single point for the elastic constants (10 atoms, 9×9×9 k-mesh, spin-polarised): 5.4 min on 16 vCPUs (Intel Xeon).", "Together these used 96 vCPU-hours."]}}